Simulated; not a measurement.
{"formula": "ScTi2NiCu2Al3", "space_group": "Amm2", "property": "Bader charges", "method": {"name": "r²SCAN, with Bader's analysis of the density", "program": "our DFT code", "known_error": "In our tests on over 100 crystals, our DFT code's and VASP's mean charges of an element differed by 0.01 e in the median, and by about 0.3 e at most, in perchlorates, where our DFT code's match a calculation with all the electrons."}, "notes": ["Sites are numbered by element in the order of the structure's list, and are given only where an element's atoms differ by 0.05 e or more.", "A Bader charge is not an oxidation state: in a salt it's usually smaller, and in an alloy it also counts how the atoms share the space.", "Our own script averages the atoms' charges, and gives any maximum of the density on a bond between two like atoms of a non-metal or metalloid to those atoms.", "Electrons between the atoms, as in an electride, count as an atom's unless the density has a maximum there."], "values": {"mean_charges_e": {"Sc": 1.54, "Ti": 1.33, "Ni": -3.24, "Cu": -2.29, "Al": 1.2}, "charges_of_unlike_sites_e": {"Al1": 1.25, "Al2": 1.18}, "mean_basin_volumes_Å3": {"Sc": 10.9, "Ti": 11.5, "Ni": 25.4, "Cu": 23.1, "Al": 9.9}}, "structure": {"cell": {"a": 3.857, "b": 11.022, "c": 6.359}, "sites": [["Sc", "2a", 0, 0, 0], ["Ti", "4d", 0, 0.2049, 0.3832], ["Ni", "2a", 0, 0, 0.577], ["Cu", "4e", 0.5, 0.1698, 0.0887], ["Al", "2b", 0.5, 0, 0.3436], ["Al", "4e", 0.5, 0.1241, 0.7069]], "relaxed_in": "r²SCAN", "starting_structure": "a calculated one from the Open Quantum Materials Database"}, "ground_state": {"method": "r²SCAN", "program": "our DFT code", "energy_above_hull_meV_per_atom": 40, "magnetic_order": "none"}, "run_times": {"this_property": ["Our DFT code, r²SCAN single point with Bader charges (9 atoms, 704 k-points): 66 s on 4 vCPUs (AMD EPYC)."]}}